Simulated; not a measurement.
{"property": "core-level binding energies and their shifts (XPS)", "surface": "hydroxylated α-Al₂O₃(0001), with 15.3 bridging OH per nm²", "species": "InI3 (indium triiodide), adsorbed whole. Its In is bonded to 3 O of the surface. It accepts 4 hydrogen bonds.", "structure_from": "r²SCAN+rVV10 in our DFT code relaxed it, after a search with a learned potential. It's the lowest structure found in which the adsorbate stays whole, and its reactions, which may lead lower, weren't searched for. In that functional it lies at -2.47 eV from the clean slab and the free adsorbate.", "series": ["Core levels after adsorption of compounds of In on hydroxylated α-Al₂O₃(0001), with 15.3 bridging OH per nm², changing the ligands", "Core levels after adsorption of the compounds MI3 on hydroxylated α-Al₂O₃(0001), with 15.3 bridging OH per nm², changing the central atom M", "Core levels after adsorption of InI3 on the metals, nitrides and oxides that meet in selective deposition, changing the surface"], "slab": "The slab was cut from the bulk crystal, with 4 Al–O₃–Al layers, of which the lowest is held. Each outer Al was replaced by three H. Its back is bare and relaxed. Here its cell has 49 Al, 84 O, 21 H, In and 3 I in all, on 1.37 nm², which makes 0.73 of the added species per nm².", "definition": "A binding energy is the energy that takes one electron out of that atom's core shell, with the other electrons relaxed and the nuclei held, as in the main line of an X-ray photoelectron spectrum (XPS). It counts from the clean face's vacuum level, with the substrate's own lines held where they are on the clean face, as spectra are aligned in practice. A measured spectrum counts from the sample's Fermi level, and so lies several eV lower, so it's the distances between the lines here, the substrate's included, that compare with one. A shift is this line less the other, so that a positive one is a higher binding energy. Its initial-state part is the change in the depth of the shell's Kohn–Sham level without a hole, and its final-state part is the rest, which is negative where the hole is better screened. Satellites, multiplets and vibrations are left out.", "method": "Plane-wave PAW DFT in VASP 6.6.1, in r²SCAN, HSE06 and PBEsol, all on that one structure, with a cutoff of 450 eV, real-space projectors, Gaussian smearing of 0.05 eV, the Γ point, and the Coulomb kernel cut off across the vacuum. The PAW files are Al_GW, O, H, In_d and I. Each energy is the difference of two self-consistent total energies, with and without the hole (ΔSCF). The hole is spherical and has no spin, and the rest of the core is frozen. The runs have no spin. The electron leaves the slab. Our own classical correction turns the thin slab, with a hole in every cell, into a thick solid with one hole. It treats the hole as a charge in a layered dielectric (after Komsa and Pasquarello, Phys. Rev. Lett. 110, 095505, 2013), whose permittivity is the slab's own answer to a field in r²SCAN. With a hole the bands' fillings are held, with few or no empty bands, so VASP's warnings of too few bands and of their order are expected. The energy is minimised until a step gains under 3 meV, or for at most 16 steps (twice, if those still gain over 30), in PBEsol from the ground state's orbitals, and then in each other functional from the last one's. That aims at the state which grows out of the ground state, though where the hole pulls an empty level down, electrons can drift into it. Charges are Bader's, from critic2, and count the hole's own. They're only a rough guide to a shift, since a hole makes its atom's basin swell, and the border between two atoms of one element moves easily. So a species' gain of Bader electrons overstates what the hole draws from the slab, most of all where its atom is bonded to the surface. A bond here is a distance within about 0.4 Å of the sum of two covalent radii.", "scale": "The calculation gives only differences, so each functional is made to match one measured line of each element, which no shift depends on: In 3d5/2 at 443.9 eV from the Fermi level in indium (as given by the X-Ray Data Booklet), with HSE06 made to match r²SCAN on InMe3 gas instead; I 3d5/2 at 627.56 eV in HI gas (as given by Beach, 1985); O 1s at 539.9 eV in H2O gas (as given by Ozaki et al., 2016); Al 2p3/2 at 72.7 eV from the Fermi level in aluminium (as given by Preobrajenski et al., 2021), with HSE06 made to match r²SCAN on AlCl3 gas instead. ", "known_errors": "Our lab check was on OH, water and small molecules on oxides, half of them on TiO₂. r²SCAN missed 14 measured shifts between two lines of one element in one sample by 0.30 eV on average, or 11% of their mean size (HSE06 by 0.31 eV and PBEsol by 0.29 eV), and by 1.1 at most, and had the right sign in 14 of the 14 of 0.2 eV or more. It missed 4 distances between lines of unlike elements by 0.34 eV on average, or 0.16% (HSE06 by 0.26 eV and PBEsol by 0.53 eV), and by 0.5 at most. That met our own marks. It had no case like this one, with such a species on this sort of substrate, so these values' errors may be larger. The scale of In and Al is set in a metallic crystal, and carries over to other materials less well. On such scales r²SCAN's binding energies of gases were off from measurements by -0.1 to +0.1 eV for Sn, -1.2 to -0.3 eV for Ti, -1.1 to -0.3 eV for Cr, +0.3 to +0.4 eV for Fe and +0.2 to +0.9 eV for Co (at most 0.3%), and no other element was tested. A distance between such a line and another element's has that error too, and shifts between like compounds should be surer. On the molecules by which we chose the PAW files, r²SCAN's shifts differed on average from those of all-electron PySCF, whose whole core relaxes, by 0.04 eV for In (2%; 3 molecules; 0.08 eV in the final-state part alone), 0.05 eV for I (1%; 3 molecules; 0.32 eV in the final-state part alone), 0.03 eV for O (2%; 8 molecules; 0.05 eV in the final-state part alone) and 0.15 eV for Al (6%; 6 molecules; 0.09 eV in the final-state part alone). In tests on a few insulators and semiconductors, a line moved by 0.03 eV on average and 0.16 at most with the holes twice as far apart, at the same coverage (21 holes, in PBEsol); by 0.03 eV on average and 0.10 at most with a thicker slab (9 holes, in PBEsol); by 0.01 eV on average and 0.08 at most with a finer k-mesh (15 holes, in PBEsol); by 0.03 eV on average and 0.13 at most with a cutoff of 600 eV and exact projectors (9 holes, in r²SCAN). Between our thin slabs of one compound, the distance of the substrate's own lines from each other varies by up to about 0.4 eV (0.7 in SrTiO₃). No shift of a surface species from a free molecule was checked against measurements, and such a one also has the error of the face's vacuum level. The lines are for this coverage, and include the field of the species in the other cells. In three PBEsol tests outside metals, a quarter of the coverage moved a line by 0.14 to 0.37 eV, or 14 to 27% of the species' change to the vacuum level. A line also depends on its structure: bonds 0.02 Å shorter moved one molecule's Hf 4f by 0.22 eV.", "substrate": {"about": "Its own lines are of a hole on one atom near the clean slab's middle, which is only 4 Å under its outermost atoms, moved by their initial-state shifts to the mean of that element's atoms there.", "binding_energy_eV": {"Al 2p3/2": {"r²SCAN": 77.52, "HSE06": 77.42, "PBEsol": 77.28}, "O 1s": {"r²SCAN": 534.24, "HSE06": 534.16, "PBEsol": 534.34}}, "standard_deviation_of_those_atoms'_levels_in_r²SCAN_eV": {"Al": 0.13, "O": 0.04}, "electronic_permittivity_in_the_slab's_middle_in_r²SCAN": 3.1, "change_of_the_vacuum_level_from_the_clean_face's_in_r²SCAN_eV": 1.78}, "lines": [{"line": "In 3d5/2", "atom": "In1", "which_is": "In in InI3, bonded to 3 I, and to 3 O of the surface", "atoms_like_it_with_itself": 1, "bond_lengths_ang": {"I": [2.78, 2.83, 2.84], "surface O": [2.3, 2.31, 2.34]}, "height_over_the_clean_face's_outermost_heavy_atom_ang": 1.8, "binding_energy_eV": {"r²SCAN": 449.19, "HSE06": 449.19, "PBEsol": 449.02}, "shifts": [{"from": "free InI3's In bonded to 3 I", "eV": {"r²SCAN": -3.23, "HSE06": -3.28, "PBEsol": -3.26}, "initial-state_part_in_r²SCAN_eV": -2.5, "final-state_part_in_r²SCAN_eV": -0.73}], "in_r²SCAN": {"bader_charge_without_and_with_the_hole_e": [1.51, 1.74], "species'_gain_of_bader_electrons_with_the_hole": 0.21, "correction_for_the_hole's_images_already_included_eV": 2.49}}, {"line": "I 3d5/2", "atom": "I2", "which_is": "I in InI3, bonded to In", "atoms_like_it_with_itself": 3, "bond_lengths_ang": {"In": [2.84]}, "hydrogen_bonds": ["accepted from O, 2.66 Å from the H", "accepted from O, 2.90 Å from the H"], "height_over_the_clean_face's_outermost_heavy_atom_ang": 3.0, "binding_energy_eV": {"r²SCAN": 623.25, "HSE06": 623.24, "PBEsol": 623.34}, "shifts": [{"from": "free InI3's I bonded to In", "eV": {"r²SCAN": -3.08, "HSE06": -3.11, "PBEsol": -3.02}, "initial-state_part_in_r²SCAN_eV": -2.27, "final-state_part_in_r²SCAN_eV": -0.81}], "in_r²SCAN": {"bader_charge_without_and_with_the_hole_e": [-0.54, 0.11], "species'_gain_of_bader_electrons_with_the_hole": 0.17, "range_of_the_like_atoms'_initial-state_shifts_from_this_one_eV": [-0.04, 0.02], "correction_for_the_hole's_images_already_included_eV": 2.54}}, {"line": "O 1s", "atom": "O3", "which_is": "surface O bonded to H and 2 Al, and to In of the species", "atoms_like_it_with_itself": 3, "bond_lengths_ang": {"H": [0.98], "Al": [1.87, 1.98], "species In": [2.31]}, "hydrogen_bonds": ["donated to O, 2.06 Å from the H", "donated to O, 2.07 Å from the H"], "height_over_the_clean_face's_outermost_heavy_atom_ang": 0.0, "binding_energy_eV": {"r²SCAN": 535.81, "HSE06": 535.74, "PBEsol": 535.77}, "shifts": [{"from": "the substrate's own line", "eV": {"r²SCAN": 1.57, "HSE06": 1.59, "PBEsol": 1.43}, "initial-state_part_in_r²SCAN_eV": 1.29, "final-state_part_in_r²SCAN_eV": 0.28}], "in_r²SCAN": {"bader_charge_without_and_with_the_hole_e": [-1.49, -0.93], "range_of_the_like_atoms'_initial-state_shifts_from_this_one_eV": [-0.05, 0.08], "correction_for_the_hole's_images_already_included_eV": 2.31}}], "agreement_of_the_functionals": {"shifts_whose_sign_they_agree_on": 3, "shifts_whose_sign_they_disagree_on": 0, "their_mean_span": "0.10 eV, or 4% of the shifts' mean size"}, "clean_face's_top_atoms'_binding_energies_in_r²SCAN_eV": ["O bonded to H and 2 Al, 0.0 Å deep: 535.89", "O bonded to 4 Al, 2.2 Å deep: 534.48"], "structure": {"about": "In Å, with z along the outward normal. The atoms with lines are numbered, and the rest of the species and the slab's nearest atoms follow.", "cell_ang": [[12.576, 0.0, 0.0], [-6.288, 10.891, 0.0], [0.0, 0.0, 20.0]], "atoms": ["In1 0.00 0.00 0.00", "I2 -0.49 -2.50 1.27", "O3 -0.19 1.45 -1.79", "I 2.26 0.87 1.36", "I -2.05 1.45 1.31", "H -1.09 1.83 -1.79", "Al 0.96 2.62 -2.68", "Al 0.06 0.01 -3.14", "O -1.07 -0.93 -1.80", "O 1.42 -0.51 -1.79", "H -3.06 1.05 -0.91", "O 1.24 1.15 -3.96", "H 2.63 2.16 -0.92", "H 0.79 -3.30 -0.92", "O -0.43 3.06 -3.94", "H 2.19 0.10 -1.76", "O -1.52 0.44 -3.97", "O 2.48 2.12 -1.88", "H -0.88 -1.90 -1.80", "O 0.54 4.13 -1.79", "O -2.99 1.01 -1.88", "O -1.98 3.68 -1.85", "H -2.10 -3.58 -0.88", "H -1.84 3.83 -0.91", "Al -2.65 -0.54 -2.72", "H 4.45 -0.22 -0.91", "O 0.69 -3.14 -1.87", "Al -1.74 2.09 -4.80", "H -4.36 2.86 -0.89"]}, "run_times": ["the ground state of a slab in VASP, in PBEsol and then r²SCAN and then HSE06, with its answer to a field (158 atoms): 1,396 s on 16 vCPUs (Intel Xeon).", "a core hole of a slab in VASP, in PBEsol and then r²SCAN and then HSE06, 3 runs (158 atoms): 762 to 1,196 s each on 16 vCPUs (AMD EPYC, Intel Xeon)."]}